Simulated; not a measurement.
{"formula": "KAgNpBr6", "space_group": "P-31c", "property": "magnetic ground state among collinear orders", "method": {"name": "r²SCAN+U (U = 1 eV on Np)", "program": "dft", "known_error": "Our tests don't give its error for the magnetic order of a compound of Np or Pu, and it can choose the wrong order, or give one to a crystal that really has none."}, "notes": ["The moments are spins alone, and a site's is that within a sphere whose radius is about 0.4 of its atom's shortest bond.", "The values with spin–orbit coupling rest on a further run, with no atom moved and the spins started along c. All the others leave it out. A small change in an actinide's spin doesn't show that the coupling matters little.", "The moments on neptunium are the spins alone, without the orbital moment, which opposes the spin and is usually as large or larger. The real moments on neptunium, and their order, may be quite different, or they may vanish."], "caution": "Some of these results are doubtful; see the notes after them.", "structure": {"cell": {"a": 7.223, "c": 14.547}, "sites": [["K", "2b", 0, 0, 0], ["Ag", "2c", "1/3", "2/3", 0.25], ["Np", "2d", "2/3", "1/3", 0.25], ["Br", "12i", 0.0113, 0.3647, 0.6382]], "relaxed_in": "r²SCAN+U (U = 1 eV on Np)", "starting_structure": "a calculated one from the Alexandria database"}, "values": {"magnetic_order": "ferromagnetic", "kind_of_order_is_decided_in_this_method": false, "net_moment_μB_per_formula_unit": 3.0, "magnetisation_T": 0.11, "site_moments_μB": {"Np": 3.0}, "with_spin_orbit": {"sizes_of_spin_moments_μB": {"Np": 2.85}, "net_spin_moment_μB_per_formula_unit": 2.88}, "without_it_on_the_same_k_points": {"sizes_of_spin_moments_μB": {"Np": 3.0}, "net_spin_moment_μB_per_formula_unit": 3.0}}, "ground_state": {"method": "r²SCAN+U", "program": "dft", "energy_above_hull_meV_per_atom": 11}, "notes_on_the_results": {"notes": ["The magnetic order is undecided, since the lowest states are too close to rank with confidence. One of them has opposed spins and no net moment, and the values are for another. The spins lie 7.2 Å or more apart and hardly couple, so they would be paramagnetic at all but the lowest temperatures.", "This is the lowest state found from seven collinear starts. With the full k-points, and relaxed only where that promised a gain, the best other state, in which the share of Np–Np pairs that are opposed is none at 7.22 Å and all at 8.38 Å, lies within 0.1 meV per Np of it. The gap depends on the order: in r²SCAN+U and on the same k-points, another state, with opposed spins and no net moment, has a gap that is 0.05 eV wider.", "The electrons with a U may settle in several states, and this is the lowest that a search found in this cell."]}}